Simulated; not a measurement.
{"formula": "In2O3", "space_group": "Ia-3", "property": "the electronic permittivity and Born charges in a chosen functional, on the same structure", "method": {"name": "the electrons' response, starting from the crystal as relaxed in r²SCAN", "program": "our DFT code", "settings": {"functional": "r2scan"}, "run_in": "r²SCAN", "as_run": ["Our DFT code calculated the response to a field by perturbation theory in r²SCAN, on the structure from r²SCAN."], "by_quantity": ["birefringence: r²SCAN, on the structure from r²SCAN, of the electrons alone, at long wavelengths; in size", "electronic permittivity: r²SCAN, on the structure from r²SCAN", "refractive index: r²SCAN, on the structure from r²SCAN, of the electrons alone, at long wavelengths"], "in_general": "Perturbation theory in the chosen functional, with no U, gives the electrons' response to a uniform field, with local fields and exchange and correlation. The structure and magnetic order stay the ground state's, so a difference between functionals is the electrons' alone. Against about 20 crystals' measurements, the mean permittivity in PBEsol was typically 10% high, in r²SCAN 4% high and in HSE06 2% off, more at narrow gaps. Our DFT code, or in a repeat VASP, gives the permittivity and the Born charges, and our own scripts impose the crystal's symmetry and the charges' sum rule, and take square roots for the indices."}, "notes": ["Our DFT code calculated the response to a field by perturbation theory in r²SCAN, on the structure from r²SCAN."], "structure": {"cell": {"a": 10.158}, "sites": [["In", "8a", 0, 0, 0], ["In", "24d", 0.2839, 0, 0.25], ["O", "48e", 0.0954, 0.1401, 0.6321]], "relaxed_in": "r²SCAN", "starting_structure": "a measured one from the Crystallography Open Database"}, "values": {"electronic_permittivity_in_r²SCAN": 4.32, "refractive_index_in_r²SCAN": 2.079, "birefringence_in_r²SCAN": 0}, "notes_on_the_results": {"notes": ["Electronic permittivity ε∞, with the ions held: 4.32. Well below the gap and above the vibrations, the mean gives a refractive index of 2.079.", "Born charges in e, as means over directions: In1 +3.26 (principal values +2.63, +3.57 and +3.57), In2 +3.26 (principal values +3.01, +3.20 and +3.57), O −2.17 (principal values −2.50, −2.04 and −1.99)."]}, "run_times": {"this_calculation": ["Our DFT code, r²SCAN single point (40 atoms, 3×3×3 k-mesh): 9 s on 4 vCPUs (AMD EPYC).", "Our DFT code, r²SCAN DFPT permittivity and Born charges with their ground state (40 atoms, 3×3×3 k-mesh, 6×6×6 k-mesh for the field's response in a reduced basis): 7.2 min on 16 vCPUs (Intel Xeon).", "Together these used 1.9 vCPU-hours."]}}